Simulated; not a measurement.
{"formula": "LaAgGe2S6", "space_group": "C2/c", "property": "band gap", "method": {"name": "HSE06, without phonons or spin–orbit coupling, but for the values that name the coupling", "program": "dft", "known_error": "In our tests on 80 compounds of Cu or Ag, HSE06 missed the measured gap by 0.35 eV on average, and was usually too narrow."}, "notes": ["HSE06's band edges were sought on its k-mesh, at points where the ground state's bands lie at or near their edges, and where its own levels pointed to a narrower gap. So a place that symmetry doesn't fix is usually taken from those bands, and is only rough.", "Coordinates of k are in the reciprocal axes of the conventional cell."], "values": {"band_gap_eV": 2.51, "gap_type": "indirect", "valence_top_at": "zone-boundary point k = (1, 0, 0)", "conduction_bottom_at": "Γ", "least_direct_gap_eV": 2.66, "least_direct_gap_at": "near k = (0.52, 0, −0.18)", "band_gap_with_spin_orbit_eV": 2.51}, "structure": {"cell": {"a": 13.208, "b": 11.428, "c": 6.865, "beta": 111.1}, "sites": [["Ag", "4e", 0, 0.2691, 0.25], ["La", "4e", 0, 0.852, 0.25], ["Ge", "8f", 0.2026, 0.4318, 0.728], ["S", "8f", 0.1192, 0.0606, 0.1607], ["S", "8f", 0.1311, 0.428, 0.9838], ["S", "8f", 0.1453, 0.2601, 0.588]], "relaxed_in": "r²SCAN", "starting_structure": "a calculated one from the Alexandria database"}, "ground_state": {"method": "r²SCAN", "program": "dft", "energy_above_hull_meV_per_atom": 86, "band_gap_eV": 1.84, "magnetic_order": "none"}, "notes_on_the_results": {"notes": ["Spin–orbit coupling doesn't change the gap in r²SCAN on this structure, and so is taken not to change HSE06's."]}, "run_times": {"this_property": ["HSE06 single point with band energies (20 atoms, 24 k-points, bands at 4 k-points): 26 s on 32 vCPUs (AMD EPYC).", "r²SCAN+SOC single point with band energies (20 atoms, 24 k-points, with a search for the band edges over many further k-points): 20 s on 16 vCPUs (AMD EPYC).", "Together these used 19 vCPU-minutes.", "Of these, the runs added for a study of the band edges with spin–orbit coupling (methods run: r²SCAN+SOC) used 5.3 vCPU-minutes.", "A calculation may also rest on runs that weren't added for it."]}}